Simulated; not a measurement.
{"formula": "Ca4LaO(BO3)3", "space_group": "Cm", "property": "relaxed structure and ground state", "method": {"name": "LDA", "program": "dft", "in_general": "The crystal is relaxed with density functional theory in a plane-wave PAW code, using LDA, the local density approximation, with spin. DFT starts from a learned potential's guess (PET-MAD or PET-OMat) where that lies near the starting structure, and from the starting structure too where the guess goes far. A few collinear magnetic orders are tried wherever a moment survives, and the relaxation keeps the starting symmetry unless such an order lowers it. All this is at 0 K, for perfectly ordered crystals, without zero-point energy, spin–orbit coupling, a Hubbard U or long-range dispersion forces.", "caveats": ["Its PAW files were made for PBE, and in tests two programs' LDA formation energies typically differed by 0.01 eV per atom, and by 0.02 in oxides."]}, "values": {"volume_Å3_per_atom": 12.28, "density_g_per_cm3": 3.69, "formation_energy_eV_per_atom": -3.294, "band_gap_eV": 4.37, "least_direct_gap_eV": 4.37, "magnetic_order": "none"}, "structure": {"cell": {"a": 8.021, "b": 15.767, "c": 3.565, "beta": 101.31}, "sites": [["Ca", "4b", 0, 0.1144, 0], ["Ca", "4b", 0.1298, 0.318, 0.3395], ["La", "2a", 0.3528, 0, 0.6635], ["B", "2a", 0.741, 0, 0.3758], ["B", "4b", 0.3143, 0.1953, 0.76], ["O", "2a", 0.1714, 0, 0.0801], ["O", "2a", 0.5664, 0, 0.2747], ["O", "4b", 0.1602, 0.1678, 0.5575], ["O", "4b", 0.3226, 0.2708, 0.9523], ["O", "4b", 0.3268, 0.4243, 0.426], ["O", "4b", 0.4588, 0.1478, 0.7639]], "relaxed_in": "LDA", "starting_structure": "a measured one from the Crystallography Open Database", "before_relaxation": {"space_group": "Cm", "cell": {"a": 8.183, "b": 16.11, "c": 3.623, "beta": 101.36}, "sites": [["Ca", "4b", 0, 0.1138, 0], ["Ca", "4b", 0.124, 0.32, 0.3307], ["La", "2a", 0.3505, 0, 0.6651], ["B", "2a", 0.7419, 0, 0.3761], ["B", "4b", 0.3127, 0.1954, 0.7531], ["O", "2a", 0.1752, 0, 0.0811], ["O", "2a", 0.5707, 0, 0.2791], ["O", "4b", 0.1591, 0.1699, 0.5582], ["O", "4b", 0.3238, 0.2703, 0.9421], ["O", "4b", 0.3274, 0.4256, 0.4252], ["O", "4b", 0.454, 0.1478, 0.7587]]}}, "measured": ["Measured at an unlisted temperature: a = 8.183 Å, b = 16.110 Å, c = 3.623 Å and β = 101.36° (Zhurnal Neorganicheskoi Khimii 48, 5, 2003; COD 1510887). The relaxed volume is 5.6% smaller. In the measured cell, the relaxed fractional coordinates put every atom within 0.06 Å of its measured place."], "notes_on_the_results": {"notes": ["Relaxed Ca₄LaO(BO₃)₃: space group Cm, 18 atoms in the primitive cell, 12.28 Å³ per atom, 3.69 g/cm³", "Neighbours: Ca1 has 6 O at 2.25 to 2.38 Å [CaO₆ octahedron, angles 79 to 100°]. Ca2 has 8 O (6 at 2.28 to 2.53 and 2 at 2.92 to 2.93 Å). La has 6 O at 2.27 to 2.49 Å [LaO₆ octahedron, angles 74 to 106°; 2 more O at 3.05 Å]. B1 and B2 have 3 O at 1.37 to 1.38 Å. O1 has 2 Ca at 2.25 Å and 2 La at 2.27 and 2.29 Å. O2 has 1 B at 1.38 Å and 2 La at 2.41 and 2.49 Å. O3 and O5 have 1 B at 1.37 Å and 3 Ca at 2.28 to 2.49 Å. O4 has 1 B at 1.37 Å and 4 Ca (3 at 2.29 to 2.53 and 1 at 2.93 Å). O6 has 1 B at 1.38 Å, 2 Ca at 2.30 Å and 1 La at 2.48 Å. The shortest Ca–B distance is 2.70 Å, Ca–Ca 3.52 Å, La–La 3.57 Å and Ca–La 3.75 Å.", "Formation energy: −3.294 eV per atom, from fcc Ca (space group Fm-3m), double hcp La (space group P6_3/mmc), α-rhombohedral B (space group R-3m) and O₂ molecules.", "Magnetism: no moments survive from a start with parallel spins.", "Band gap (LDA): 4.37 eV, direct, at Γ."]}, "run_times": {"this_calculation": ["LDA single point, 2 runs (18 atoms): 25 s (48 k-points, spin-polarised) and 34 s (192 k-points) on 4 vCPUs (Intel Xeon).", "LDA relaxation (18 atoms, 48 k-points, 6 steps): 26 s on 4 vCPUs (Intel Xeon).", "LDA single point with band energies (18 atoms, 48 k-points, bands at 96 k-points): 9 s on 16 vCPUs (AMD EPYC).", "LDA single point with band energies (18 atoms, 48 k-points, bands at 5 k-points): 14 s on 4 vCPUs (Intel Xeon).", "Together these used 9.0 vCPU-minutes."]}}